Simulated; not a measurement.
{"formula": "SrEuAg2Te2F2", "space_group": "P4mm", "property": "magnetic ordering temperature, exchange couplings and magnons", "method": {"name": "r²SCAN+U (U = 5.4 eV on Eu) linear response, with a classical Monte Carlo", "program": "The DFT code and UppASD 6.0.2", "known_error": "It gave 0.5 to 2.9 times the measured one, and came within a quarter for none."}, "notes": ["These values belong to the calculated collinear order, which may well not be the real one, and another order would have others.", "The spins are turned slightly, with all the electrons free to relax, and the energy is mapped on E = −Σ J e·e over pairs of unit vectors, so a positive J favours parallel spins.", "The model leaves out anisotropy, which can hold a collinear order against a small gain.", "The Curie–Weiss temperature is much rougher than an ordering temperature, and can have the wrong sign where couplings compete.", "A coupling's neighbours are the number of such pairs that an atom of its first site has, on average.", "With the same couplings, quantum spins S would have mean-field and Curie–Weiss temperatures (S + 1)/S times as large as these classical ones.", "The model leaves out the spins' dipolar energy, which matters where they order at a few kelvin.", "With a U the couplings and magnons may still be too strong. Classical spins order too low, which can hide that in the temperature.", "The values leave out spin–orbit coupling.", "The remaining notes are on the crystal's structure and ground state.", "r²SCAN can make the volume of a compound of divalent Eu 5% too small.", "r²SCAN puts europium's filled 4f states too high, so the real gap may be much wider than r²SCAN's.", "The ground state's two gaps alone don't show whether spin–orbit coupling has inverted the bands.", "With spin–orbit coupling a gap in r²SCAN is usually too narrow, unless the bands are inverted, so it needn't be nearer the real one than the gap without.", "r²SCAN can choose the wrong magnetic order, or give one to a crystal that really has none."], "caution": "Some of these results are doubtful; see the notes after them.", "values": {"curie_temperature_K": null, "mean_field_temperature_K": null, "curie_weiss_temperature_K": -4.3, "model_keeps_the_order": false, "magnon_bandwidth_meV": null, "mean_spins_with_what_they_induce_μB": {"Eu": 7.0}, "chief_couplings": [{"pair": "Eu–Eu", "distance_Å": 4.31, "neighbours": 4, "J_meV": -0.15}, {"pair": "Eu–Eu", "distance_Å": 6.1, "neighbours": 4, "J_meV": -0.1}, {"pair": "Eu–Eu", "distance_Å": 8.62, "neighbours": 4, "J_meV": -0.02}]}, "structure": {"cell": {"a": 4.312, "c": 9.686}, "sites": [["Ag", "2c", 0.5, 0, 0], ["Sr", "1a", 0, 0, 0.3684], ["Eu", "1b", 0.5, 0.5, 0.6412], ["Te", "1a", 0, 0, 0.7998], ["Te", "1b", 0.5, 0.5, 0.2002], ["F", "2c", 0.5, 0, 0.503]], "relaxed_in": "r²SCAN", "starting_structure": "a calculated one from the Open Quantum Materials Database"}, "ground_state": {"method": "r²SCAN", "program": "dft", "energy_above_hull_meV_per_atom": 7, "magnetic_order": "ferromagnetic", "kind_of_order_is_decided_in_this_method": false}, "notes_on_the_results": {"notes": ["Europium's couplings are weak, so they can be sensitive to the PAW data, to the U, and to the orbitals on which that acts, which here are orthogonalised pseudo-atomic ones.", "In this calculation it is an insulator.", "All of one atom's couplings add up to: Eu −1.11 meV. The model fades them out between 7 and 14 Å, and each sum is of the faded ones, though the chief couplings are given whole.", "Cooled in UppASD, the model ends in a spiral or canted state, 0.72 meV per spin below this order. In that state the Eu–Eu pairs at 4.31 Å that are parallel in this order have a mean cosine of −0.06, and the Eu–Eu pairs at 6.10 Å that are parallel in this order have a mean cosine of −0.87.", "In a classical Monte Carlo (UppASD) the cooled state orders at 0.31 K, against 1.3 K in mean field. Since that state isn't the collinear order that was calculated, neither of its temperatures is given as a value. Couplings from small turns may not hold so far from the calculated order, so they suggest only that turning some spins would lower it. In one direction its order has next to no stiffness, since its layers or chains are hardly coupled or since couplings cancel, and a lone layer or chain of such spins never quite orders. So the Monte Carlo's figure is only an estimate: the temperature at which the order spreads across the finite sample that was simulated, or across one of its layers. Whether and where the real crystal orders would depend on its anisotropy and on quantum fluctuations, which are left out.", "The response is on a k-mesh of 147 points, with a smearing of 0.05 eV.", "The remaining notes are on the crystal's structure and ground state.", "The magnetic order is undecided, since the lowest states are too close to rank with confidence.", "The gap depends on the order: in r²SCAN and on the same k-points, another state, with opposed spins and no net moment, has a gap that is 0.10 eV wider."]}, "run_times": {"this_property": ["r²SCAN+U single point (8 atoms, 100 k-points, spin-polarised, light settings): 22 s on 4 vCPUs (Intel Xeon).", "r²SCAN+U single point with exchange couplings (8 atoms, 147 k-points, spin-polarised): 16 min on 4 vCPUs (Intel Xeon).", "UppASD, classical Heisenberg Monte Carlo temperature scan with the model's ground state (1 spin and 39 couplings per cell, supercells of some thousands of spins): 74 s on 2 vCPUs (AMD EPYC).", "Together these used 67 vCPU-minutes."]}}